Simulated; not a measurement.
{"material": "amorphous SiO₂/largely crystalline HfO₂ with an oxide layer of 50% In and 50% Li, at 3.6×10¹⁴ cations/cm²", "family": "thinner and thicker dipole layers between amorphous silica and largely crystalline hafnia", "design": {"dopant": "Li", "codopant": "In", "share": 50, "cations": 4}, "added_cations_1e14_per_cm2": {"In": 1.81, "Li": 1.81}, "method": "Learned potentials made this structure. NEP89 quenched the two films, and PET-MAD relaxed them, and then, with every mass set to 25 u, melted the middle of the stack at 5000 K, held it at 3200 K for 4.5 ps, cooled it to 1400 K in 9 ps and then to 100 K, and relaxed it. r²SCAN at 500 eV (PAW, Γ point, dipole correction) then relaxed it for up to 12 steps, towards 0.12 eV/Å. Atoms tagged 0 stayed where the potentials put them, and those tagged 2 moved as one body. The undoped stacks' and crystalline oxides' values were calculated beforehand in the DFT code, with the same PAW files. A threshold shift is the vacuum step of a blank, which is the same stack with a layer of HfO₂, less this stack's. The blank's layer has as many cations as this one. What HSE06 adds to the blank is taken from a blank with eight. No cell was tested for whether bonds still join the silica to the hafnia.", "check_against_measurements": "At this dose the method failed its check. With La, Al and Y, mean shifts from the blank were 0.165 V off, where predicting no shift gives 0.166, though the three came out in the measured order. From the stack with no layer, which wasn't the check's zero, they were 0.05 V off. The measured values were interpolated or scaled from other doses, and the other elements and quantities are unchecked at this one. No measured shift was compared for In. No measured shift was compared for Li.", "limits": "There is no silicon channel, gate metal or fixed charge, and the layer was put at the interface by hand. The potentials have no explicit long-range electrostatics. PET-MAD's energies favour large dipoles more than r²SCAN's do, so it probably exaggerates differences between layers. The slab's free faces can set its gap. The melt's height is fixed by an assumed volume for each oxide, which the added thickness mostly repeats.", "note": "This is one small glass. Its step scatters from glass to glass by 0.6 to 1.2 V, depending on the layer, so only the mean of many is a prediction. A state's shares are as the DFT code divides it among the atoms, and another division would give other shares.", "zero_of_the_shifts": "The blank only adds HfO₂ to HfO₂, which should shift nothing, yet its vacuum step lies 0.21 ± 0.05 V from that of the stack with no layer, for an unknown cause. So the zero of these shifts is unsure by about that much, and those from the blank were mostly more negative than the measured ones.", "threshold_shift_of_all_cells_V": {"mean": -0.477, "standard_error": 0.083, "cells": 128, "mean_from_the_stack_with_no_layer": -0.264}, "r2SCAN": {"vacuum_step_hafnia_less_silica_eV": -0.959, "slab_gap_eV": 3.756, "highest_filled_state_shares": {"Si": 0.0, "O": 0.94, "Hf": 0.05, "Li": 0.01, "In": 0.0}, "lowest_empty_state_shares": {"Si": 0.03, "O": 0.55, "Hf": 0.16, "Li": 0.01, "In": 0.26}, "threshold_shift_V": -0.627, "largest_force_left_eV_per_angstrom": 0.096, "dopants": {"In": {"effective_coordination_number": 4.92, "oxygen_bond_angstrom": 2.127, "share_of_its_oxygens_on_Si": 0.12, "share_of_its_oxygens_on_Hf": 0.88}, "Li": {"effective_coordination_number": 2.58, "oxygen_bond_angstrom": 1.887, "share_of_its_oxygens_on_Si": 0.2, "share_of_its_oxygens_on_Hf": 1.0}}, "Si_O_Si_bridges": 44, "oxygens_on_one_Si": 8, "O_O_bonds": 0}, "structure_from_the_learned_potentials": {"cell_angstrom": [10.5, 10.5, 27.0], "elements": "Si Si Si Si O Si O O O O O O O O Si O Si O O O O Si Si O Si O Si Si O Si O Si O O Si O O Si Si O Si O O O Si O Si O O O O O O O O Si O O O Si O O O O O O Si O O O Si O O O O Hf Hf Hf O O Hf O Hf O Hf O O Hf O O Hf Hf O O Hf Hf O O Hf Hf O O O O Hf O O Hf O Hf O O Hf O O O O O O O Hf O O O O Hf Hf O O O O O Hf Hf O O O O O O O O Hf Hf O Li O Li In O In O", "tags": "10110101010010101001100110010000001010010001110011011111001011010101111012222222211112211112212111111122111221212121221211121121221112221212222211111111", "positions_angstrom": [[6.155, 0.343, 12.939], [0.029, 0.477, 6.089], [4.336, 1.233, 10.727], [1.425, 1.093, 9.756], [0.359, 4.674, 5.45], [9.41, 2.607, 10.809], [9.82, 3.483, 7.472], [8.797, 1.236, 11.4], [0.684, 6.24, 7.659], [6.962, 9.93, 11.844], [0.181, 1.954, 5.437], [3.672, 9.9, 7.741], [9.988, 7.395, 10.177], [10.15, 7.222, 5.461], [4.467, 3.895, 9.357], [7.643, 7.976, 5.539], [10.308, 6.165, 9.084], [6.54, 6.491, 7.337], [8.519, 3.264, 5.169], [4.976, 0.06, 9.822], [9.571, 6.937, 13.02], [5.299, 6.483, 8.349], [2.772, 0.63, 7.14], [4.627, 6.192, 15.542], [8.412, 10.206, 11.189], [7.267, 3.893, 7.391], [9.726, 9.904, 8.61], [2.08, 4.932, 10.823], [4.418, 3.445, 7.84], [9.18, 8.419, 5.965], [9.658, 9.838, 5.29], [4.358, 3.107, 6.27], [4.987, 6.878, 5.258], [2.139, 1.494, 8.368], [8.709, 7.23, 14.434], [1.559, 10.446, 6.297], [3.919, 7.9, 12.854], [0.732, 6.16, 6.029], [6.57, 6.749, 5.748], [5.213, 7.998, 8.95], [3.713, 6.039, 5.921], [9.44, 8.628, 7.584], [3.912, 6.239, 7.525], [4.985, 2.666, 10.295], [4.222, 9.261, 9.18], [2.996, 6.252, 11.0], [8.556, 4.02, 8.346], [9.779, 0.637, 7.534], [4.816, 1.073, 12.277], [8.05, 8.181, 17.87], [2.232, 6.563, 5.528], [0.379, 2.215, 10.217], [5.36, 5.268, 9.448], [9.551, 9.301, 11.987], [8.401, 3.101, 9.642], [10.237, 7.792, 11.765], [7.074, 5.351, 5.098], [8.817, 5.601, 8.669], [9.54, 3.744, 11.906], [9.993, 3.36, 5.86], [0.672, 5.201, 10.067], [2.703, 1.102, 10.792], [3.708, 4.437, 5.573], [0.593, 10.169, 9.514], [3.584, 1.677, 6.181], [1.928, 4.189, 12.261], [7.146, 3.866, 5.766], [2.938, 4.034, 9.812], [3.165, 8.765, 10.326], [8.461, 9.872, 9.614], [2.901, 7.754, 11.611], [5.812, 2.971, 5.536], [8.604, 3.045, 17.098], [0.714, 6.69, 21.849], [7.717, 6.689, 21.842], [4.217, 0.07, 20.371], [5.966, 2.735, 21.472], [7.716, 0.072, 20.373], [5.966, 4.206, 20.079], [9.468, 6.734, 19.886], [9.465, 2.735, 21.478], [3.265, 2.18, 14.487], [3.3, 0.084, 14.416], [1.312, 4.05, 15.3], [0.308, 3.559, 13.424], [5.967, 6.733, 19.886], [9.467, 4.206, 20.088], [5.153, 7.831, 14.559], [7.115, 7.131, 14.186], [1.094, 8.091, 17.411], [7.745, 2.44, 15.159], [7.717, 5.32, 20.369], [7.712, 3.883, 21.899], [6.063, 8.548, 16.252], [0.716, 5.322, 20.374], [5.353, 4.776, 16.666], [4.279, 0.218, 18.206], [0.206, 1.711, 13.549], [10.112, 4.29, 16.486], [2.495, 2.588, 16.276], [2.35, 0.615, 16.224], [4.332, 2.928, 17.187], [2.463, 1.486, 19.889], [2.465, 9.458, 20.088], [9.719, 1.355, 17.799], [0.671, 0.075, 18.271], [9.253, 0.705, 15.877], [0.714, 0.073, 20.375], [5.968, 1.483, 19.889], [5.897, 7.448, 17.934], [2.462, 6.737, 19.891], [1.718, 9.962, 13.619], [4.216, 5.321, 20.37], [9.396, 6.421, 15.783], [4.218, 6.687, 21.845], [3.495, 8.95, 15.61], [9.465, 9.457, 20.083], [4.217, 3.88, 21.897], [4.019, 8.132, 18.105], [5.967, 9.455, 20.082], [5.678, 1.46, 17.811], [7.714, 0.496, 18.263], [4.322, 5.516, 18.264], [0.716, 1.44, 21.85], [9.028, 8.807, 14.868], [9.85, 7.27, 17.715], [2.466, 2.734, 21.475], [9.212, 3.84, 14.681], [7.715, 9.131, 21.899], [0.713, 9.132, 21.9], [0.199, 5.468, 18.039], [7.202, 1.375, 13.554], [2.642, 9.409, 17.449], [2.465, 7.985, 21.476], [4.217, 9.13, 21.899], [0.716, 3.883, 21.902], [5.358, 9.915, 13.995], [7.716, 1.44, 21.848], [6.473, 1.008, 16.095], [4.215, 1.438, 21.844], [2.466, 4.207, 20.086], [9.465, 1.486, 19.892], [5.966, 7.983, 21.472], [9.465, 7.984, 21.472], [0.685, 2.718, 17.346], [3.475, 3.334, 13.084], [6.869, 5.697, 17.536], [2.816, 6.635, 18.056], [7.728, 9.743, 16.405], [1.315, 7.866, 12.013], [10.313, 10.321, 14.16], [6.312, 3.676, 15.315]]}, "structure_after_r2SCAN": {"cell_angstrom": [10.5, 10.5, 27.0], "elements": "Si Si Si Si O Si O O O O O O O O Si O Si O O O O Si Si O Si O Si Si O Si O Si O O Si O O Si Si O Si O O O Si O Si O O O O O O O O Si O O O Si O O O O O O Si O O O Si O O O O Hf Hf Hf O O Hf O Hf O Hf O O Hf O O Hf Hf O O Hf Hf O O Hf Hf O O O O Hf O O Hf O Hf O O Hf O O O O O O O Hf O O O O Hf Hf O O O O O Hf Hf O O O O O O O O Hf Hf O Li O Li In O In O", "tags": "10110101010010101001100110010000001010010001110011011111001011010101111012222222211112211112212111111122111221212121221211121121221112221212222211111111", "positions_angstrom": [[6.135, 0.452, 12.9], [0.029, 0.477, 6.089], [4.287, 1.256, 10.706], [1.399, 1.105, 9.746], [0.359, 4.674, 5.45], [9.409, 2.639, 10.791], [9.82, 3.483, 7.472], [8.833, 1.272, 11.417], [0.684, 6.24, 7.659], [6.936, 10.025, 11.813], [0.181, 1.954, 5.437], [3.672, 9.9, 7.741], [9.953, 7.45, 10.128], [10.15, 7.222, 5.461], [4.452, 3.923, 9.345], [7.643, 7.976, 5.539], [10.295, 6.199, 9.073], [6.54, 6.491, 7.337], [8.519, 3.264, 5.169], [4.946, 0.077, 9.824], [9.506, 7.001, 12.964], [5.299, 6.483, 8.349], [2.772, 0.63, 7.14], [4.57, 6.36, 15.476], [8.393, 10.265, 11.16], [7.267, 3.893, 7.391], [9.726, 9.904, 8.61], [2.092, 5.019, 10.793], [4.418, 3.445, 7.84], [9.18, 8.419, 5.965], [9.658, 9.838, 5.29], [4.358, 3.107, 6.27], [4.987, 6.878, 5.258], [2.139, 1.494, 8.368], [8.639, 7.37, 14.357], [1.559, 10.446, 6.297], [3.875, 8.073, 12.773], [0.732, 6.16, 6.029], [6.57, 6.749, 5.748], [5.198, 7.998, 8.963], [3.713, 6.039, 5.921], [9.44, 8.628, 7.584], [3.912, 6.239, 7.525], [4.936, 2.69, 10.29], [4.213, 9.27, 9.171], [3.016, 6.331, 10.971], [8.556, 4.02, 8.346], [9.779, 0.637, 7.534], [4.747, 1.115, 12.262], [7.948, 8.351, 17.75], [2.232, 6.563, 5.528], [0.364, 2.246, 10.169], [5.38, 5.269, 9.442], [9.522, 9.346, 11.929], [8.375, 3.089, 9.627], [10.195, 7.843, 11.722], [7.074, 5.351, 5.098], [8.817, 5.601, 8.669], [9.536, 3.814, 11.84], [9.993, 3.36, 5.86], [0.668, 5.273, 10.073], [2.663, 1.123, 10.789], [3.708, 4.437, 5.573], [0.584, 10.173, 9.512], [3.584, 1.677, 6.181], [1.942, 4.284, 12.226], [7.146, 3.866, 5.766], [2.924, 4.111, 9.769], [3.089, 8.815, 10.255], [8.436, 9.936, 9.582], [2.851, 7.835, 11.56], [5.812, 2.971, 5.536], [8.514, 3.231, 16.978], [0.603, 6.907, 21.729], [7.606, 6.907, 21.722], [4.106, 0.288, 20.252], [5.855, 2.953, 21.352], [7.605, 0.29, 20.253], [5.855, 4.423, 19.959], [9.357, 6.952, 19.766], [9.354, 2.952, 21.359], [3.222, 2.338, 14.39], [3.234, 0.233, 14.288], [1.27, 4.247, 15.222], [0.292, 3.708, 13.377], [5.856, 6.951, 19.766], [9.356, 4.424, 19.968], [5.095, 7.985, 14.481], [7.046, 7.287, 14.106], [0.974, 8.288, 17.274], [7.676, 2.637, 15.051], [7.606, 5.538, 20.249], [7.601, 4.1, 21.779], [5.95, 8.714, 16.179], [0.606, 5.54, 20.255], [5.298, 4.917, 16.558], [4.163, 0.425, 18.076], [0.216, 1.868, 13.561], [10.05, 4.471, 16.399], [2.419, 2.748, 16.156], [2.234, 0.777, 16.067], [4.255, 3.116, 17.07], [2.352, 1.704, 19.77], [2.354, 9.676, 19.968], [9.616, 1.538, 17.684], [0.567, 0.268, 18.149], [9.15, 0.865, 15.769], [0.603, 0.29, 20.255], [5.857, 1.7, 19.769], [5.712, 7.566, 17.814], [2.351, 6.954, 19.771], [1.661, 10.093, 13.472], [4.105, 5.539, 20.25], [9.308, 6.565, 15.694], [4.107, 6.905, 21.725], [3.409, 9.125, 15.496], [9.354, 9.675, 19.963], [4.106, 4.098, 21.778], [3.877, 8.331, 17.998], [5.856, 9.672, 19.962], [5.585, 1.637, 17.7], [7.6, 0.69, 18.151], [4.253, 5.762, 18.126], [0.605, 1.658, 21.73], [8.965, 8.95, 14.767], [9.739, 7.456, 17.604], [2.355, 2.952, 21.355], [9.17, 4.009, 14.582], [7.604, 9.349, 21.78], [0.602, 9.35, 21.78], [0.113, 5.662, 17.946], [7.15, 1.543, 13.45], [2.522, 9.606, 17.325], [2.354, 8.203, 21.356], [4.106, 9.347, 21.779], [0.605, 4.1, 21.782], [5.366, 10.047, 13.982], [7.605, 1.658, 21.729], [6.391, 1.213, 15.984], [4.104, 1.656, 21.724], [2.355, 4.425, 19.966], [9.354, 1.703, 19.772], [5.856, 8.201, 21.352], [9.354, 8.202, 21.352], [0.593, 2.877, 17.214], [3.511, 3.478, 13.014], [6.795, 5.818, 17.467], [2.68, 6.831, 17.927], [7.616, 9.909, 16.304], [1.272, 7.884, 11.979], [10.283, 10.465, 14.12], [6.235, 3.872, 15.145]]}, "run_times": ["melt and quench of 2 cells with the learned potential PET-MAD, 64 runs (152 atoms): 3,425 to 6,943 s each on 4 vCPUs (AMD EPYC, Intel Xeon).", "r²SCAN relaxation, 128 runs (152 atoms): 103 to 882 s each on 16 vCPUs (AMD EPYC, Intel Xeon).", "HSE06 single point, 4 runs (152 atoms): 341 to 690 s each on 16 vCPUs (AMD EPYC, Intel Xeon)."]}